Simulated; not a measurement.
{"material": "amorphous SiO₂/largely crystalline HfO₂ with an oxide layer of 75% Ti and 25% Sr", "family": "dipole layers between amorphous silica and largely crystalline hafnia", "design": {"dopant": "Ti", "codopant": "Sr", "share": 25}, "added_cations_1e14_per_cm2": {"Sr": 1.81, "Ti": 5.44}, "method": "Learned potentials made this structure. NEP89 quenched the two films, and PET-MAD relaxed them, and then, with every mass set to 25 u, melted the middle of the stack at 5000 K, held it at 3200 K for 4.5 ps, cooled it to 1400 K in 9 ps and then to 100 K, and relaxed it. r²SCAN at 500 eV (PAW, Γ point, dipole correction) then relaxed it for up to 12 steps, towards 0.12 eV/Å. Atoms tagged 0 stayed where the potentials put them, and those tagged 2 moved as one body. The undoped stacks' and crystalline oxides' values were calculated beforehand in the DFT code, with the same PAW files. A threshold shift is the vacuum step of a blank, which is the same stack with a layer of HfO₂, less this stack's.", "check_against_measurements": "This method missed its check: for six elements, differences between mean shifts were 0.32 V off, where 0.25 was allowed and predicting no change gives 0.44. That supports a large change's direction, and not its size. The other quantities are unchecked. Measured with Sr alone, in other stacks: the most negative of five caps of unknown dose (Kirsch et al., Applied Physics Letters, 2008), whose shifts were 0.25 to 0.6 V in size (Sivasubramani et al., VLSI Symposium 2007). Measured with Ti alone, in other stacks: about +0.25 V for 1 nm of its oxide (Maeng et al., Applied Physics Letters 96, 082905, 2010).", "limits": "There is no silicon channel, gate metal or fixed charge, and the layer was put at the interface by hand. The potentials have no explicit long-range electrostatics. PET-MAD's energies favour large dipoles more than r²SCAN's do, so it probably exaggerates differences between layers. The slab's free faces can set its gap. The melt's height is fixed by an assumed volume for each oxide, which the added thickness mostly repeats.", "note": "This is one small glass. Its step scatters from glass to glass by 0.6 to 1.2 V, depending on the layer, so only the mean of many is a prediction. A state's shares are as the DFT code divides it among the atoms, and another division would give other shares.", "zero_of_the_shifts": "The blank only adds HfO₂ to HfO₂, which should shift nothing, yet its vacuum step lies 0.26 ± 0.05 V from that of the stack with no layer, for an unknown cause. So the zero of these shifts is unsure by about that much, and those from the blank were mostly more negative than the measured ones.", "threshold_shift_of_all_cells_V": {"mean": -0.443, "standard_error": 0.079, "cells": 128, "mean_from_the_stack_with_no_layer": -0.178}, "r2SCAN": {"vacuum_step_hafnia_less_silica_eV": -0.986, "slab_gap_eV": 3.162, "highest_filled_state_shares": {"O": 0.95, "Si": 0.01, "Hf": 0.02, "Ti": 0.02, "Sr": 0.01}, "lowest_empty_state_shares": {"O": 0.19, "Si": 0.01, "Hf": 0.0, "Ti": 0.79, "Sr": 0.0}, "threshold_shift_V": -0.64, "largest_force_left_eV_per_angstrom": 0.093, "dopants": {"Sr": {"effective_coordination_number": 4.08, "oxygen_bond_angstrom": 2.462, "share_of_its_oxygens_on_Si": 0.57, "share_of_its_oxygens_on_Hf": 0.43}, "Ti": {"effective_coordination_number": 4.13, "oxygen_bond_angstrom": 1.865, "share_of_its_oxygens_on_Si": 0.55, "share_of_its_oxygens_on_Hf": 0.36}}, "Si_O_Si_bridges": 41, "oxygens_on_one_Si": 15, "O_O_bonds": 0}, "structure_from_the_learned_potentials": {"cell_angstrom": [10.5, 10.5, 29.0], "elements": "O Si O O O O O O O O O O O Si Si Si O O Si Si O O O O Si Si O Si Si O Si O Si O O O O Si O Si Si O O O Si O O O O O Si O O O O O O O Si O Si O Si O O Si Si Si Si O O O O Hf O O O Hf O O O Hf O O Hf O O Hf Hf O O Hf O O O O Hf O O O O Hf Hf O Hf O Hf Hf O Hf O O O Hf O O Hf O O Hf O O O Hf Hf O Hf O O O O Hf Hf O O Hf O O O O O Hf O O Ti Ti O O O O Ti O O Ti Ti Sr O O O O Ti O O O O Sr", "tags": "1001100011101111001100100000111001101100011111010110100111100001110011001211212221112211222111111221212222212112122211212211211122122112211122211111111111111111111111", "positions_angstrom": [[0.334, 3.746, 16.529], [8.002, 7.991, 6.077], [7.133, 3.147, 7.448], [7.711, 6.868, 9.644], [2.587, 6.006, 11.033], [8.863, 3.274, 5.54], [6.727, 7.056, 5.69], [1.797, 2.548, 8.527], [8.867, 9.437, 13.6], [5.127, 5.583, 10.102], [6.48, 8.97, 11.949], [3.029, 1.208, 6.613], [0.458, 9.772, 12.035], [8.799, 2.558, 13.268], [2.063, 3.764, 16.338], [1.942, 5.621, 12.495], [7.755, 9.486, 5.415], [6.931, 1.698, 5.191], [6.134, 1.454, 14.069], [5.19, 9.96, 12.05], [6.109, 5.636, 7.823], [7.339, 0.576, 7.551], [9.944, 3.146, 10.234], [2.779, 5.827, 8.429], [5.842, 5.8, 6.236], [6.678, 1.872, 8.318], [9.803, 2.257, 7.996], [6.895, 0.259, 5.993], [3.524, 9.276, 9.589], [0.27, 5.572, 12.318], [9.642, 5.636, 13.464], [10.271, 7.116, 8.208], [10.006, 3.238, 6.677], [4.285, 10.178, 10.718], [7.728, 1.744, 14.123], [5.298, 10.439, 5.995], [7.536, 4.45, 9.811], [8.294, 3.162, 10.374], [10.113, 4.796, 7.123], [2.876, 5.554, 6.829], [8.895, 7.682, 8.866], [7.391, 1.935, 9.762], [8.33, 6.539, 13.087], [8.078, 3.124, 11.959], [10.212, 10.358, 13.395], [2.245, 5.311, 15.767], [8.03, 8.326, 7.662], [5.295, 2.774, 14.322], [1.516, 6.285, 6.244], [9.979, 1.477, 13.025], [0.42, 9.691, 10.398], [4.183, 9.732, 8.161], [9.242, 4.012, 14.012], [0.881, 2.665, 6.028], [4.234, 6.1, 6.105], [9.641, 8.78, 9.902], [4.146, 9.416, 13.198], [1.904, 9.278, 9.807], [3.612, 6.223, 9.815], [3.01, 3.944, 6.635], [10.464, 6.344, 6.784], [6.355, 4.455, 5.421], [4.367, 0.51, 7.198], [2.518, 4.245, 12.984], [0.295, 0.722, 9.873], [6.599, 5.675, 9.364], [2.219, 2.569, 6.947], [7.271, 3.165, 5.835], [0.318, 2.177, 9.224], [4.023, 7.773, 9.73], [9.401, 7.14, 5.778], [5.075, 1.674, 8.101], [5.619, 7.09, 18.079], [9.136, 10.025, 23.381], [5.879, 0.12, 14.982], [0.438, 1.879, 20.188], [5.635, 8.562, 21.988], [9.105, 5.769, 19.717], [2.136, 0.785, 21.801], [2.136, 3.31, 21.989], [7.386, 0.819, 23.757], [7.297, 8.49, 18.273], [2.106, 4.125, 18.177], [7.312, 9.879, 19.823], [7.385, 7.443, 22.277], [3.884, 6.07, 23.749], [9.282, 6.967, 18.049], [4.084, 3.218, 18.462], [2.136, 10.027, 23.382], [3.887, 8.877, 23.809], [9.134, 0.779, 21.798], [5.578, 0.445, 19.647], [7.368, 1.864, 20.181], [0.346, 4.634, 19.933], [5.581, 9.579, 17.98], [9.122, 1.826, 18.297], [7.367, 3.084, 18.534], [3.886, 0.819, 23.752], [2.136, 8.56, 21.99], [0.65, 10.413, 14.729], [5.636, 6.036, 21.796], [2.141, 5.709, 19.708], [3.886, 2.194, 22.282], [9.136, 3.305, 21.993], [5.636, 4.779, 23.378], [7.383, 3.629, 23.807], [3.884, 7.446, 22.279], [0.261, 3.106, 18.567], [7.385, 8.877, 23.804], [3.872, 8.338, 18.298], [3.768, 1.883, 20.052], [0.387, 3.626, 23.807], [7.431, 7.191, 20.015], [5.637, 10.028, 23.381], [9.137, 8.556, 21.989], [0.383, 6.067, 23.757], [9.131, 0.412, 19.715], [3.93, 7.192, 20.092], [9.139, 6.029, 21.797], [2.108, 0.492, 19.621], [2.13, 6.034, 21.799], [3.886, 3.629, 23.807], [9.056, 4.352, 18.142], [0.465, 8.4, 18.459], [0.385, 7.44, 22.283], [3.711, 3.458, 16.523], [5.68, 5.828, 19.663], [3.822, 9.834, 19.767], [0.386, 8.876, 23.809], [7.385, 6.07, 23.749], [5.73, 4.395, 18.12], [2.135, 4.778, 23.381], [7.384, 2.192, 22.283], [0.364, 7.152, 20.129], [3.929, 4.68, 19.886], [0.386, 2.191, 22.281], [5.636, 3.311, 21.987], [1.872, 2.336, 15.404], [2.169, 7.037, 18.23], [7.394, 4.625, 19.974], [5.638, 0.785, 21.8], [9.136, 4.777, 23.381], [0.384, 0.817, 23.753], [7.924, 8.392, 16.27], [9.218, 7.233, 16.189], [1.789, 0.597, 16.106], [5.657, 1.864, 18.238], [2.087, 9.635, 17.89], [6.075, 7.956, 14.411], [10.286, 6.231, 14.825], [7.47, 8.214, 13.324], [5.626, 0.956, 12.538], [7.609, 3.164, 16.406], [4.667, 9.232, 14.919], [1.93, 7.012, 15.386], [3.163, 2.117, 13.36], [0.513, 7.992, 16.349], [2.178, 6.875, 13.584], [1.708, 1.601, 17.911], [3.326, 0.082, 15.53], [8.979, 4.204, 16.144], [9.198, 9.473, 18.26], [0.47, 9.856, 19.949], [3.559, 7.962, 15.992], [8.044, 5.724, 15.973], [5.568, 4.806, 15.615]]}, "structure_after_r2SCAN": {"cell_angstrom": [10.5, 10.5, 29.0], "elements": "O Si O O O O O O O O O O O Si Si Si O O Si Si O O O O Si Si O Si Si O Si O Si O O O O Si O Si Si O O O Si O O O O O Si O O O O O O O Si O Si O Si O O Si Si Si Si O O O O Hf O O O Hf O O O Hf O O Hf O O Hf Hf O O Hf O O O O Hf O O O O Hf Hf O Hf O Hf Hf O Hf O O O Hf O O Hf O O Hf O O O Hf Hf O Hf O O O O Hf Hf O O Hf O O O O O Hf O O Ti Ti O O O O Ti O O Ti Ti Sr O O O O Ti O O O O Sr", "tags": "1001100011101111001100100000111001101100011111010110100111100001110011001211212221112211222111111221212222212112122211212211211122122112211122211111111111111111111111", "positions_angstrom": [[0.334, 3.459, 16.436], [8.002, 7.991, 6.077], [7.133, 3.147, 7.448], [7.728, 6.842, 9.633], [2.622, 5.932, 11.019], [8.863, 3.274, 5.54], [6.727, 7.056, 5.69], [1.797, 2.548, 8.527], [8.901, 9.265, 13.495], [5.144, 5.542, 10.097], [6.505, 8.743, 11.86], [3.029, 1.208, 6.613], [0.531, 9.643, 11.976], [8.852, 2.374, 13.219], [2.069, 3.526, 16.258], [2.01, 5.459, 12.465], [7.755, 9.486, 5.415], [6.931, 1.698, 5.191], [6.236, 1.226, 14.054], [5.25, 9.773, 12.024], [6.109, 5.636, 7.823], [7.339, 0.576, 7.551], [9.946, 3.117, 10.241], [2.779, 5.827, 8.429], [5.842, 5.8, 6.236], [6.678, 1.872, 8.318], [9.803, 2.257, 7.996], [6.895, 0.259, 5.993], [3.543, 9.229, 9.573], [0.347, 5.352, 12.277], [9.704, 5.429, 13.407], [10.271, 7.116, 8.208], [10.006, 3.238, 6.677], [4.306, 10.082, 10.733], [7.83, 1.523, 14.1], [5.298, 10.439, 5.995], [7.541, 4.425, 9.84], [8.295, 3.125, 10.385], [10.113, 4.796, 7.123], [2.876, 5.554, 6.829], [8.895, 7.682, 8.866], [7.394, 1.914, 9.752], [8.398, 6.333, 13.011], [8.071, 2.984, 11.962], [10.247, 10.188, 13.322], [2.229, 5.072, 15.69], [8.03, 8.326, 7.662], [5.399, 2.546, 14.297], [1.516, 6.285, 6.244], [10.032, 1.306, 12.939], [0.453, 9.654, 10.35], [4.183, 9.732, 8.161], [9.319, 3.814, 13.955], [0.881, 2.665, 6.028], [4.234, 6.1, 6.105], [9.64, 8.792, 9.869], [4.219, 9.23, 13.178], [1.92, 9.241, 9.732], [3.634, 6.181, 9.808], [3.01, 3.944, 6.635], [10.464, 6.344, 6.784], [6.355, 4.455, 5.421], [4.367, 0.51, 7.198], [2.648, 4.091, 12.905], [0.33, 0.704, 9.87], [6.613, 5.65, 9.364], [2.219, 2.569, 6.947], [7.271, 3.165, 5.835], [0.32, 2.162, 9.223], [4.047, 7.727, 9.7], [9.401, 7.14, 5.778], [5.075, 1.674, 8.101], [5.634, 6.786, 17.985], [9.138, 9.685, 23.284], [5.955, -0.103, 14.962], [0.446, 1.569, 20.082], [5.638, 8.221, 21.891], [9.113, 5.467, 19.625], [2.138, 0.444, 21.704], [2.139, 2.97, 21.892], [7.389, 0.478, 23.66], [7.303, 8.188, 18.189], [2.099, 3.855, 18.07], [7.311, 9.565, 19.723], [7.387, 7.103, 22.18], [3.886, 5.729, 23.652], [9.309, 6.671, 17.95], [4.093, 2.918, 18.355], [2.138, 9.686, 23.285], [3.889, 8.537, 23.712], [9.136, 0.439, 21.701], [5.582, 0.133, 19.545], [7.378, 1.539, 20.08], [0.352, 4.322, 19.846], [5.585, 9.285, 17.872], [9.13, 1.537, 18.199], [7.368, 2.783, 18.452], [3.888, 0.479, 23.656], [2.138, 8.22, 21.893], [0.683, 10.195, 14.65], [5.639, 5.696, 21.699], [2.145, 5.408, 19.606], [3.888, 1.854, 22.185], [9.138, 2.964, 21.896], [5.638, 4.438, 23.281], [7.385, 3.289, 23.711], [3.887, 7.105, 22.182], [0.266, 2.813, 18.48], [7.387, 8.537, 23.707], [3.884, 8.041, 18.208], [3.769, 1.573, 19.952], [0.389, 3.286, 23.711], [7.443, 6.872, 19.916], [5.639, 9.688, 23.284], [9.14, 8.216, 21.893], [0.385, 5.727, 23.661], [9.136, 0.114, 19.617], [3.932, 6.867, 19.989], [9.142, 5.688, 21.7], [2.126, 0.192, 19.532], [2.132, 5.693, 21.702], [3.889, 3.288, 23.71], [9.058, 4.064, 18.062], [0.481, 8.122, 18.393], [0.388, 7.099, 22.186], [3.722, 3.228, 16.425], [5.681, 5.514, 19.568], [3.837, 9.518, 19.688], [0.389, 8.536, 23.712], [7.388, 5.73, 23.652], [5.738, 4.098, 18.03], [2.138, 4.437, 23.284], [7.387, 1.852, 22.186], [0.367, 6.836, 20.033], [3.925, 4.362, 19.784], [0.388, 1.851, 22.185], [5.638, 2.971, 21.89], [1.897, 2.098, 15.314], [2.17, 6.745, 18.131], [7.399, 4.308, 19.892], [5.641, 0.445, 21.703], [9.138, 4.436, 23.284], [0.386, 0.476, 23.656], [7.936, 8.129, 16.185], [9.255, 6.996, 16.106], [1.826, 0.365, 16.025], [5.663, 1.568, 18.148], [2.11, 9.357, 17.821], [6.125, 7.744, 14.32], [10.353, 6.049, 14.747], [7.518, 8.011, 13.232], [5.764, 0.738, 12.52], [7.594, 2.91, 16.331], [4.742, 9.005, 14.899], [1.954, 6.796, 15.353], [3.28, 1.947, 13.328], [0.531, 7.782, 16.281], [2.224, 6.704, 13.558], [1.742, 1.336, 17.823], [3.373, -0.15, 15.476], [8.981, 3.932, 16.088], [9.211, 9.178, 18.189], [0.488, 9.553, 19.873], [3.609, 7.719, 15.943], [8.093, 5.467, 15.851], [5.613, 4.594, 15.552]]}, "run_times": ["melt and quench of 2 cells with the learned potential PET-MAD, 64 runs (166 atoms): 2,059 to 6,243 s each on 4 vCPUs (AMD EPYC, Intel Xeon).", "r²SCAN relaxation, 128 runs (166 atoms): 95 to 902 s each on 16 vCPUs (AMD EPYC, Intel Xeon).", "HSE06 single point, 4 runs (166 atoms): 474 to 616 s each on 16 vCPUs (AMD EPYC)."]}